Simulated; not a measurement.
{"formula": "Cd2GeO4", "space_group": "Pnma", "property": "relaxed structure and ground state", "method": {"name": "PBE", "program": "VASP 6.6.1", "in_general": "The crystal is relaxed with density functional theory in VASP, a plane-wave PAW code, using PBE, a GGA functional, with spin. DFT starts from a learned potential's guess (PET-MAD or PET-OMat) where that lies near the starting structure, and from the starting structure too where the guess goes far. A few collinear magnetic orders are tried wherever a moment survives, and the relaxation keeps the starting symmetry unless such an order lowers it. All this is at 0 K, for perfectly ordered crystals, without zero-point energy, spin–orbit coupling, a Hubbard U or long-range dispersion forces. VASP gives the energies, forces and stresses, and our own optimiser moves the atoms and the cell, with the stress corrected for the finite cutoff."}, "structure": {"cell": {"a": 11.382, "b": 6.675, "c": 5.277}, "sites": [["Cd", "4a", 0, 0, 0], ["Cd", "4c", 0.2196, 0.25, 0.4898], ["Ge", "4c", 0.4022, 0.25, 0.9329], ["O", "4c", 0.0471, 0.25, 0.7109], ["O", "4c", 0.4029, 0.25, 0.2673], ["O", "8d", 0.1643, 0.5388, 0.2793]], "relaxed_in": "PBE", "starting_structure": "a measured one from the Crystallography Open Database", "before_relaxation": {"space_group": "Pnma", "cell": {"a": 11.12, "b": 6.57, "c": 5.19}, "sites": [["Cd", "4a", 0, 0, 0], ["Cd", "4c", 0.221, 0.25, 0.478], ["Ge", "4c", 0.4, 0.25, 0.93], ["O", "4c", 0.041, 0.25, 0.706], ["O", "4c", 0.4, 0.25, 0.254], ["O", "8d", 0.164, 0.528, 0.276]]}}, "values": {"volume_Å3_per_atom": 14.32, "density_g_per_cm3": 5.99, "formation_energy_eV_per_atom": -1.362, "band_gap_eV": 1.1, "least_direct_gap_eV": 1.1, "magnetic_order": "none"}, "measured": ["Measured at an unlisted temperature: a = 11.120 Å, b = 6.570 Å and c = 5.190 Å (Kristallografiya 17, 217, 1972; COD 1525661). The relaxed volume is 5.7% larger. In the measured cell, the relaxed fractional coordinates put every atom within 0.08 Å of its measured place."], "notes_on_the_results": {"notes": ["Relaxed Cd₂GeO₄: space group Pnma, 28 atoms in the primitive cell, 14.32 Å³ per atom, 5.99 g/cm³", "Neighbours: Cd1 has 6 O (2 at 2.32, 2 at 2.35 and 2 at 2.40 Å) [CdO₆ octahedron, angles 72 to 108°]. Cd2 has 6 O at 2.28 to 2.46 Å [CdO₆ octahedron, angles 70 to 113°]. Ge has 4 O (1 at 1.76, 2 at 1.79 and 1 at 1.82 Å) [GeO₄ tetrahedron, angles 101 to 117°]. O1 has 1 Ge at 1.82 Å and 3 Cd (1 at 2.28 and 2 at 2.32 Å). O2 has 1 Ge at 1.76 Å and 3 Cd (2 at 2.35 and 1 at 2.39 Å). O3 has 1 Ge at 1.79 Å and 3 Cd (1 at 2.31, 1 at 2.40 and 1 at 2.46 Å). The shortest Cd–Ge distance is 3.04 Å and Cd–Cd 3.34 Å.", "Formation energy: −1.362 eV per atom, from hcp Cd (space group P6_3/mmc), Ge (space group Fd-3m) and O₂ molecules.", "Magnetism: no moments survive from a start with parallel spins.", "Band gap (PBE): 1.10 eV, direct, at Γ."]}, "run_times": {"this_calculation": ["The learned potential PET-MAD, first guess at the structure, which DFT may not use (28 atoms): 11 s on 4 vCPUs (AMD EPYC).", "VASP, PBE single point, 2 runs (28 atoms): 2.7 min (48 k-points) and 2.9 min (18 k-points, spin-polarised, light settings) on 32 vCPUs (AMD EPYC).", "The learned potential PET-OMat, finite-difference Hessian to precondition DFT's relaxation (28 atoms): 12 s on 4 vCPUs (AMD EPYC).", "VASP, PBE relaxation (28 atoms, 18 k-points, 4 steps): 6.0 min on 32 vCPUs (AMD EPYC).", "VASP, PBE single point with band energies (28 atoms, 24 k-points, bands at 72 k-points): 6.8 min on 32 vCPUs (AMD EPYC).", "Together these used 9.8 vCPU-hours."]}}